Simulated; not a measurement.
{"formula": "PdInF6", "space_group": "P-1", "property": "band gap", "method": {"name": "HSE06, without phonons or spin–orbit coupling", "program": "dft", "known_error": "In our one test on a magnet of a 4d or 5d metal HSE06's gap was about 2 eV wider than the measured one, and in 44 magnetic insulators of 3d metals it missed by 0.7 eV on average."}, "notes": ["Whether the gap is direct is judged in the zone of the magnetic cell, which is twice as large as the crystal's primitive cell and folds its bands.", "Excitations within a partly filled d shell can absorb light far below this gap.", "HSE06 with spin–orbit coupling isn't set up here for magnets.", "Spin–orbit coupling, which is left out, may change this gap.", "The remaining notes are on the crystal's structure and ground state.", "r²SCAN can choose the wrong magnetic order, or give one to a crystal that really has none."], "values": {"band_gap_eV": 2.56, "gap_type": "direct", "least_direct_gap_eV": 2.56, "band_gap_with_spin_orbit_eV": null, "sizes_of_the_largest_moments_within_atomic_spheres_μB": {"Pd": 0.64}}, "structure": {"cell": {"a": 5.029, "b": 5.09, "c": 5.563, "alpha": 89.71, "beta": 63.46, "gamma": 61.86}, "sites": [["Pd", "1a", 0, 0, 0], ["In", "1g", 0, 0.5, 0.5], ["F", "2i", 0.1456, 0.0948, 0.2445], ["F", "2i", 0.1605, 0.236, 0.7566], ["F", "2i", 0.4917, 0.4103, 0.2561]], "relaxed_in": "r²SCAN", "starting_structure": "a calculated one from the Alexandria database"}, "ground_state": {"method": "r²SCAN", "program": "dft", "energy_above_hull_meV_per_atom": 50, "band_gap_eV": 0.91, "magnetic_order": "antiferromagnetic"}, "run_times": {"this_property": ["HSE06 single point (16 atoms, 32 k-points, spin-polarised): 38 s on 16 vCPUs (AMD EPYC)."]}}